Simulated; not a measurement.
{"material": "amorphous SiO₂/largely crystalline HfO₂ with an oxide layer of 75% Sn and 25% Ca", "family": "dipole layers between amorphous silica and largely crystalline hafnia", "design": {"dopant": "Ca", "codopant": "Sn", "share": 75}, "added_cations_1e14_per_cm2": {"Ca": 1.81, "Sn": 5.44}, "method": "Learned potentials made this structure. NEP89 quenched the two films, and PET-MAD relaxed them, and then, with every mass set to 25 u, melted the middle of the stack at 5000 K, held it at 3200 K for 4.5 ps, cooled it to 1400 K in 9 ps and then to 100 K, and relaxed it. r²SCAN at 500 eV (PAW, Γ point, dipole correction) then relaxed it for up to 12 steps, towards 0.12 eV/Å. Atoms tagged 0 stayed where the potentials put them, and those tagged 2 moved as one body. The undoped stacks' and crystalline oxides' values were calculated beforehand in the DFT code, with the same PAW files. A threshold shift is the vacuum step of a blank, which is the same stack with a layer of HfO₂, less this stack's.", "check_against_measurements": "This method missed its check: for six elements, differences between mean shifts were 0.32 V off, where 0.25 was allowed and predicting no change gives 0.44. That supports a large change's direction, and not its size. The other quantities are unchecked. No measured shift was compared for Ca. No measured shift was compared for Sn.", "limits": "There is no silicon channel, gate metal or fixed charge, and the layer was put at the interface by hand. The potentials have no explicit long-range electrostatics. PET-MAD's energies favour large dipoles more than r²SCAN's do, so it probably exaggerates differences between layers. The slab's free faces can set its gap. The melt's height is fixed by an assumed volume for each oxide, which the added thickness mostly repeats.", "note": "This is one small glass. Its step scatters from glass to glass by 0.6 to 1.2 V, depending on the layer, so only the mean of many is a prediction. A state's shares are as the DFT code divides it among the atoms, and another division would give other shares.", "zero_of_the_shifts": "The blank only adds HfO₂ to HfO₂, which should shift nothing, yet its vacuum step lies 0.26 ± 0.05 V from that of the stack with no layer, for an unknown cause. So the zero of these shifts is unsure by about that much, and those from the blank were mostly more negative than the measured ones. This layer's mean shift is negative from the blank and positive from the stack with no layer, so the calculation doesn't show which way it moves a threshold.", "threshold_shift_of_all_cells_V": {"mean": -0.205, "standard_error": 0.081, "cells": 120, "mean_from_the_stack_with_no_layer": 0.043}, "r2SCAN": {"vacuum_step_hafnia_less_silica_eV": -1.057, "slab_gap_eV": 2.087, "highest_filled_state_shares": {"O": 0.94, "Si": 0.04, "Hf": 0.0, "Ca": 0.02, "Sn": 0.0}, "lowest_empty_state_shares": {"O": 0.55, "Si": 0.04, "Hf": 0.02, "Ca": 0.01, "Sn": 0.38}, "threshold_shift_V": -0.565, "largest_force_left_eV_per_angstrom": 0.096, "dopants": {"Ca": {"effective_coordination_number": 3.98, "oxygen_bond_angstrom": 2.294, "share_of_its_oxygens_on_Si": 1.0, "share_of_its_oxygens_on_Hf": 0.0}, "Sn": {"effective_coordination_number": 4.65, "oxygen_bond_angstrom": 2.015, "share_of_its_oxygens_on_Si": 0.48, "share_of_its_oxygens_on_Hf": 0.52}}, "Si_O_Si_bridges": 40, "oxygens_on_one_Si": 16, "O_O_bonds": 0}, "structure_from_the_learned_potentials": {"cell_angstrom": [10.5, 10.5, 29.0], "elements": "O Si O Si O O O Si Si Si Si O O O O O O O Si O O O O O O O O Si Si O O O Si Si Si Si O O O O O Si O Si Si O O Si O O O Si Si Si O O Si O O O O O O O O O O Si Si O O Si O O O O Hf O Hf O Hf O O O O O O O Hf O O O O Hf O Hf Hf Hf Hf Hf O O O O O O O O Hf Hf O O O O O O O O Hf Hf O O Hf O Hf O O Hf O Hf O Hf O O Hf O Hf O Hf Hf O Hf O O O O O Ca Sn O Sn O O Sn Sn O O O Sn O O O O Ca O Sn", "tags": "1110001101110111100011001101110100101100111100011110000000010000010000011221121111111212211212212211222212111121112221121222222221121121221211221111111111111111111111", "positions_angstrom": [[8.462, 10.295, 11.448], [1.089, 1.388, 15.34], [7.452, 4.616, 9.48], [8.991, 2.382, 6.352], [5.299, 9.043, 7.251], [9.316, 6.219, 5.266], [8.145, 9.796, 19.991], [7.659, 6.706, 15.208], [4.609, 7.704, 7.834], [2.777, 7.574, 12.888], [6.652, 2.566, 12.183], [1.861, 9.583, 9.71], [9.418, 9.768, 7.614], [9.639, 3.07, 9.795], [6.039, 6.437, 11.308], [3.483, 6.722, 11.689], [4.175, 5.185, 9.699], [3.86, 3.095, 8.139], [1.38, 1.75, 6.711], [6.755, 5.609, 5.258], [2.631, 1.373, 14.663], [4.686, 7.713, 9.47], [10.026, 8.776, 5.265], [5.055, 3.831, 6.0], [9.801, 4.9, 14.239], [7.176, 2.298, 10.564], [8.08, 2.36, 7.706], [4.596, 6.494, 10.572], [0.213, 4.376, 10.045], [0.42, 4.454, 11.641], [10.437, 7.407, 7.464], [4.293, 6.287, 16.823], [5.292, 5.45, 5.932], [2.692, 6.386, 6.283], [2.467, 0.55, 9.274], [8.342, 5.941, 8.892], [2.84, 9.144, 12.285], [9.882, 5.668, 9.479], [0.071, 2.704, 6.624], [8.96, 0.892, 5.648], [1.708, 4.131, 9.443], [1.897, 9.988, 11.309], [1.29, 7.038, 13.047], [9.587, 9.166, 11.444], [9.948, 10.167, 6.115], [8.339, 5.241, 7.451], [8.464, 3.611, 5.433], [8.035, 3.07, 9.272], [9.306, 7.845, 12.274], [10.058, 8.718, 9.945], [8.419, 5.35, 11.795], [4.161, 2.634, 6.617], [5.199, 0.071, 7.766], [8.218, 5.172, 5.832], [0.951, 0.298, 6.113], [2.693, 2.35, 5.946], [10.4, 7.28, 5.833], [2.547, 5.174, 7.376], [3.906, 0.121, 8.744], [0.414, 10.09, 11.95], [8.208, 7.57, 8.733], [5.4, 6.366, 7.299], [3.919, 6.022, 5.249], [6.625, 0.3, 8.474], [1.715, 1.569, 8.274], [2.409, 1.036, 10.886], [4.995, 1.237, 6.64], [9.597, 8.398, 8.463], [3.162, 4.442, 8.704], [3.12, 7.67, 7.177], [1.366, 6.71, 5.431], [6.938, 5.522, 12.332], [8.418, 3.033, 16.43], [1.824, 9.814, 23.747], [1.825, 6.316, 23.751], [2.851, 4.272, 17.983], [4.217, 4.462, 19.555], [1.822, 2.814, 23.747], [6.726, 9.874, 18.56], [10.471, 6.4, 20.112], [4.03, 1.112, 19.603], [5.369, 6.307, 19.957], [0.102, 2.838, 20.148], [7.971, 0.878, 18.0], [2.673, 1.138, 18.004], [4.229, 4.566, 21.738], [8.061, 8.464, 17.785], [9.479, 4.572, 21.736], [2.975, 8.065, 23.323], [5.403, 9.856, 20.131], [0.212, 9.703, 20.036], [9.482, 8.064, 21.738], [0.768, 10.403, 16.076], [2.971, 1.064, 23.32], [6.75, 1.067, 21.934], [10.019, 4.509, 16.113], [0.389, 9.814, 22.218], [5.64, 6.316, 22.222], [4.034, 8.061, 19.618], [9.377, 8.096, 19.53], [9.476, 1.071, 21.735], [1.504, 4.566, 21.933], [9.515, 9.818, 23.686], [9.513, 2.819, 23.687], [0.061, 8.465, 17.806], [9.517, 6.316, 23.693], [5.393, 2.797, 20.03], [6.398, 7.426, 15.949], [1.476, 9.951, 18.273], [9.333, 4.695, 19.688], [6.754, 4.567, 21.932], [5.467, 1.043, 18.119], [8.115, 3.002, 19.36], [8.072, 6.243, 19.203], [4.225, 1.066, 21.737], [7.076, 6.316, 23.75], [4.266, 9.817, 23.695], [5.855, 4.453, 18.067], [6.782, 2.611, 17.847], [8.221, 1.066, 23.319], [2.904, 9.766, 19.732], [4.266, 6.314, 23.691], [8.225, 8.065, 23.322], [1.509, 8.065, 21.931], [2.972, 4.564, 23.321], [7.073, 2.818, 23.748], [6.756, 8.065, 21.933], [5.636, 2.817, 22.221], [7.075, 9.815, 23.748], [9.228, 1.149, 19.633], [5.442, 8.252, 18.126], [5.637, 9.815, 22.222], [0.179, 1.086, 18.326], [0.905, 5.958, 16.264], [0.386, 2.816, 22.218], [6.143, 4.077, 12.374], [8.223, 4.566, 23.321], [1.5, 1.065, 21.931], [1.436, 2.796, 18.46], [0.388, 6.317, 22.222], [2.877, 2.804, 19.951], [6.508, 6.395, 17.887], [4.231, 8.072, 21.74], [4.263, 2.816, 23.69], [8.054, 5.663, 16.436], [0.924, 2.752, 16.274], [4.931, 9.926, 15.462], [6.49, 10.397, 10.54], [4.647, 1.14, 14.624], [10.478, 4.335, 18.137], [8.248, 1.708, 14.982], [5.508, 1.463, 12.663], [3.625, 7.556, 14.237], [10.115, 6.041, 12.674], [9.439, 9.1, 16.257], [6.17, 2.084, 15.524], [8.191, 10.313, 15.357], [10.317, 1.597, 14.287], [2.382, 6.202, 17.468], [8.972, 7.638, 15.009], [2.861, 6.425, 19.427], [7.996, 2.296, 13.077], [7.026, 6.128, 13.834], [9.977, 1.841, 12.015], [2.812, 8.373, 17.434], [4.405, 8.101, 15.97]]}, "structure_after_r2SCAN": {"cell_angstrom": [10.5, 10.5, 29.0], "elements": "O Si O Si O O O Si Si Si Si O O O O O O O Si O O O O O O O O Si Si O O O Si Si Si Si O O O O O Si O Si Si O O Si O O O Si Si Si O O Si O O O O O O O O O O Si Si O O Si O O O O Hf O Hf O Hf O O O O O O O Hf O O O O Hf O Hf Hf Hf Hf Hf O O O O O O O O Hf Hf O O O O O O O O Hf Hf O O Hf O Hf O O Hf O Hf O Hf O O Hf O Hf O Hf Hf O Hf O O O O O Ca Sn O Sn O O Sn Sn O O O Sn O O O O Ca O Sn", "tags": "1110001101110111100011001101110100101100111100011110000000010000010000011221121111111212211212212211222212111121112221121222222221121121221211221111111111111111111111", "positions_angstrom": [[8.572, 10.471, 11.28], [1.201, 1.685, 15.114], [7.43, 4.637, 9.448], [8.991, 2.382, 6.352], [5.299, 9.043, 7.251], [9.316, 6.219, 5.266], [8.259, 10.144, 19.7], [7.782, 6.941, 15.01], [4.609, 7.704, 7.834], [2.788, 7.676, 12.831], [6.709, 2.7, 12.056], [1.873, 9.616, 9.711], [9.418, 9.768, 7.614], [9.641, 3.119, 9.752], [6.031, 6.544, 11.23], [3.49, 6.744, 11.695], [4.16, 5.199, 9.703], [3.86, 3.095, 8.139], [1.38, 1.75, 6.711], [6.755, 5.609, 5.258], [2.734, 1.68, 14.437], [4.621, 7.738, 9.455], [10.026, 8.776, 5.265], [5.055, 3.831, 6.0], [9.767, 5.136, 14.044], [7.156, 2.352, 10.46], [8.08, 2.36, 7.706], [4.569, 6.528, 10.552], [0.225, 4.413, 9.986], [0.434, 4.565, 11.569], [10.437, 7.407, 7.464], [4.429, 6.593, 16.69], [5.292, 5.45, 5.932], [2.692, 6.386, 6.283], [2.482, 0.574, 9.272], [8.342, 5.941, 8.892], [2.949, 9.229, 12.223], [9.913, 5.692, 9.395], [0.071, 2.704, 6.624], [8.96, 0.892, 5.648], [1.715, 4.104, 9.419], [1.934, 10.039, 11.3], [1.254, 7.257, 12.855], [9.616, 9.271, 11.367], [9.948, 10.167, 6.115], [8.339, 5.241, 7.451], [8.464, 3.611, 5.433], [8.037, 3.108, 9.222], [9.205, 7.987, 12.19], [10.121, 8.718, 9.918], [8.431, 5.538, 11.57], [4.161, 2.634, 6.617], [5.199, 0.071, 7.766], [8.218, 5.172, 5.832], [0.951, 0.298, 6.113], [2.693, 2.35, 5.946], [10.4, 7.28, 5.833], [2.547, 5.174, 7.376], [3.906, 0.121, 8.744], [0.458, 10.112, 11.95], [8.208, 7.57, 8.733], [5.4, 6.366, 7.299], [3.919, 6.022, 5.249], [6.625, 0.3, 8.474], [1.715, 1.569, 8.274], [2.416, 1.091, 10.868], [4.995, 1.237, 6.64], [9.597, 8.398, 8.463], [3.162, 4.442, 8.704], [3.12, 7.67, 7.177], [1.366, 6.71, 5.431], [6.985, 5.653, 12.209], [8.535, 3.351, 16.19], [1.95, 10.159, 23.434], [1.952, 6.661, 23.438], [2.953, 4.599, 17.687], [4.327, 4.806, 19.244], [1.949, 3.159, 23.435], [6.851, 10.214, 18.271], [10.601, 6.745, 19.8], [4.148, 1.436, 19.303], [5.49, 6.662, 19.64], [0.22, 3.177, 19.846], [8.078, 1.223, 17.699], [2.782, 1.467, 17.712], [4.356, 4.912, 21.425], [8.179, 8.794, 17.507], [9.605, 4.917, 21.424], [3.101, 8.41, 23.01], [5.518, 10.187, 19.824], [0.333, 10.033, 19.729], [9.609, 8.409, 21.425], [0.892, 10.697, 15.832], [3.098, 1.41, 23.007], [6.876, 1.412, 21.621], [10.147, 4.792, 15.888], [0.515, 10.159, 21.905], [5.766, 6.661, 21.909], [4.127, 8.398, 19.316], [9.488, 8.425, 19.254], [9.602, 1.416, 21.422], [1.63, 4.912, 21.62], [9.642, 10.163, 23.373], [9.64, 3.164, 23.375], [0.189, 8.752, 17.525], [9.643, 6.661, 23.38], [5.527, 3.123, 19.702], [6.51, 7.697, 15.693], [1.575, 10.278, 17.993], [9.438, 5.05, 19.404], [6.88, 4.912, 21.619], [5.563, 1.358, 17.813], [8.243, 3.351, 19.062], [8.175, 6.604, 18.975], [4.352, 1.411, 21.425], [7.203, 6.661, 23.438], [4.393, 10.162, 23.382], [5.964, 4.776, 17.792], [6.862, 2.942, 17.594], [8.347, 1.412, 23.006], [3.017, 10.102, 19.44], [4.393, 6.659, 23.378], [8.352, 8.41, 23.009], [1.635, 8.41, 21.619], [3.098, 4.909, 23.009], [7.199, 3.163, 23.436], [6.883, 8.41, 21.621], [5.762, 3.162, 21.908], [7.201, 10.16, 23.435], [9.336, 1.505, 19.333], [5.539, 8.63, 17.812], [5.763, 10.16, 21.91], [0.283, 1.424, 18.033], [1.039, 6.25, 15.948], [0.513, 3.162, 21.906], [6.208, 4.205, 12.28], [8.35, 4.912, 23.008], [1.627, 1.41, 21.618], [1.56, 3.125, 18.193], [0.515, 6.662, 21.909], [3.009, 3.14, 19.659], [6.597, 6.712, 17.649], [4.358, 8.417, 21.428], [4.389, 3.161, 23.377], [8.175, 5.953, 16.274], [1.04, 3.067, 16.019], [5.01, 10.141, 15.1], [6.518, 10.495, 10.553], [4.732, 1.424, 14.456], [10.624, 4.697, 17.882], [8.375, 1.977, 14.809], [5.565, 1.611, 12.533], [3.558, 7.65, 14.221], [10.116, 6.212, 12.47], [9.545, 9.365, 15.996], [6.28, 2.357, 15.317], [8.321, 10.563, 15.058], [10.423, 1.875, 14.081], [2.469, 6.523, 17.206], [9.09, 7.873, 14.794], [2.964, 6.74, 19.17], [8.084, 2.445, 12.89], [7.124, 6.276, 13.691], [10.052, 1.876, 11.846], [2.917, 8.677, 17.192], [4.533, 8.379, 15.786]]}, "run_times": ["melt and quench of 2 cells with the learned potential PET-MAD, 64 runs (166 atoms): 2,030 to 5,473 s each on 4 vCPUs (AMD EPYC, Intel Xeon).", "r²SCAN relaxation, 126 runs (166 atoms): 122 to 878 s each on 16 vCPUs (AMD EPYC, Intel Xeon).", "HSE06 single point, 4 runs (166 atoms): 543 to 712 s each on 16 vCPUs (AMD EPYC, Intel Xeon)."]}